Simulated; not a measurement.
{"formula": "MgAl2", "space_group": "I4_1/amd", "property": "surface energy and work function", "of": {"face": "(1 0 1)", "termination": "Al, with Al at 0.34 Å, Al at 0.67 Å and Mg at 1.02 Å beneath it as cut"}, "method": {"name": "r²SCAN on a slab", "program": "dft", "known_error": "In our r²SCAN tests, work functions were 0.2 eV too low on average and up to 0.7 (37 faces of 16 crystals), and five elements' mean surface energies within 21% of measurement; compounds' are untested."}, "notes": ["The surface stress is rough: in our test on one face of a metal, it went from 0.8 to 1.9 N/m with the mesh and the thickness.", "The cut breaks 26.7 Mg–Al (2.90 to 2.99 Å), 21.0 Al–Al (2.90 to 2.99 Å) and 1.9 Mg–Mg (2.99 Å) bonds per nm², for the two new faces together.", "The slab is bare and stoichiometric. A learned potential (PET-OMat) chose its cut and starting positions, from which r²SCAN relaxed it. A reconstruction may have been missed, and no other thickness was tried.", "The remaining notes are on the crystal's structure and ground state.", "A real form can lie above another if it is made at high pressure or temperature. DFT can also misrank two forms, as r²SCAN puts rutile above anatase, and hcp Co above bcc."], "caution": "The crystal's structure or ground state is in some doubt; see the notes after the results.", "values": {"surface_energy_J_per_m2": 0.93, "work_function_eV": 4.06, "tensile_surface_stress_averaged_over_directions_N_per_m": 1.3, "outer_atoms_move_out_from_slab_middle_A": {"Al": -0.12}}, "structure": {"origin_choice": 2, "cell": {"a": 4.142, "c": 24.957}, "sites": [["Mg", "8e", 0, 0.25, 0.2932], ["Al", "8e", 0, 0.25, 0.1255], ["Al", "8e", 0, 0.25, 0.7931]], "relaxed_in": "r²SCAN", "starting_structure": "a calculated one from the Materials Project", "slab": {"atoms": 36, "thickness_A": 12.3, "surface_cell": {"a": 4.14, "b": 12.82, "gamma": 99.3}}}, "ground_state": {"method": "r²SCAN", "program": "dft", "energy_above_hull_meV_per_atom": 35, "magnetic_order": "none"}, "notes_on_the_results": {"notes": ["Another cut of this face gives 0.94 J/m².", "The remaining notes are on the crystal's structure and ground state.", "The crystal lies 35 meV per atom above another structure of this formula, one from the Materials Project in space group P6_3/mmc."]}, "run_times": {"this_property": ["The learned potential PET-OMat, first guess at the structure, which DFT may not use (12 atoms): 11 s on 4 vCPUs (AMD EPYC).", "The learned potential PET-OMat, screening and relaxations of candidate slabs, 3 runs (at most 112 atoms): from 61 s (1 face) to 3.5 min (14 faces) on 16 vCPUs, summing to 6.0 min.", "r²SCAN relaxation in a fixed cell, 5 runs (cell with vacuum): from 11 s (12 atoms, 81 k-points, 4 steps) to 40 s (36 atoms, 27 k-points, 4 steps) on 16 vCPUs (AMD EPYC), summing to 2.1 min.", "r²SCAN single point (12 atoms, 196 k-points, cell with vacuum): 29 s on 4 vCPUs (AMD EPYC).", "r²SCAN single point, 7 runs: from 22 s (12 atoms, 1,176 k-points) to 73 s (36 atoms, 56 k-points, cell with vacuum) on 16 vCPUs (AMD EPYC), summing to 4.8 min.", "Together these used 3.5 vCPU-hours.", "These runs were for 5 cuts of its faces together."]}}